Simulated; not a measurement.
{"formula": "RbTaSiS5", "space_group": "P-1", "property": "spin–orbit splittings at the band edges", "method": {"name": "r²SCAN with spin–orbit coupling", "program": "dft", "known_error": "In our tests on 11 semiconductors with no atom heavier than tellurium, r²SCAN's split-off energies were typically 5% under the measured ones (in Carrier and Wei, arXiv:cond-mat/0403409), while its gaps are usually too narrow, and its spin splittings have had only one test against measurement (Sakano et al., arXiv:1205.3005)."}, "notes": ["The bands, and so the gap, were made self-consistent with spin–orbit coupling, with no atom moved.", "The crystal has an inversion, which with time reversal keeps every level twofold, so no band's spins are split.", "The remaining notes are on the crystal's structure and ground state.", "The gap in r²SCAN+rVV10 is typically 20 to 30% too narrow, by our tests."], "values": {"r²SCAN_gap_without_the_coupling_eV": 1.12, "r²SCAN_gap_with_the_coupling_eV": 1.11, "valence_top_at": "Γ", "conduction_bottom_at": "Γ", "valence_spin_splitting_meV": 0, "valence_spin_splitting_coefficient_α_eV_Å": 0, "conduction_spin_splitting_meV": 0, "conduction_spin_splitting_coefficient_α_eV_Å": 0}, "structure": {"cell": {"a": 6.935, "b": 6.942, "c": 8.915, "alpha": 69.93, "beta": 78.57, "gamma": 74.9}, "sites": [["Rb", "2i", 0.0835, 0.3656, 0.3195], ["Ta", "2i", 0.26, 0.9733, 0.9949], ["Si", "2i", 0.4809, 0.6987, 0.3806], ["S", "2i", 0.0654, 0.7626, 0.9689], ["S", "2i", 0.2021, 0.8662, 0.2991], ["S", "2i", 0.2817, 0.1404, 0.6975], ["S", "2i", 0.4286, 0.2526, 0.0033], ["S", "2i", 0.4358, 0.6138, 0.6403]], "relaxed_in": "r²SCAN+rVV10", "starting_structure": "a guess, made by putting other elements into another crystal's structure, and relaxing or resizing it with learned potentials"}, "ground_state": {"method": "r²SCAN+rVV10", "program": "dft", "energy_above_hull_meV_per_atom": 0, "magnetic_order": "none"}, "notes_on_the_results": {"notes": ["Without the coupling, neither edge is a threefold level that lies clear of the other bands, so no split-off energy is given."]}, "run_times": {"this_property": ["r²SCAN single point (16 atoms, 32 k-points): 8 s on 4 vCPUs (AMD EPYC).", "r²SCAN single point (16 atoms, 120 k-points): 7 s on 16 vCPUs (AMD EPYC).", "r²SCAN single point with band energies (16 atoms, 32 k-points, bands at 104 k-points): 7 s on 16 vCPUs (AMD EPYC).", "r²SCAN single point with band energies (16 atoms, 32 k-points, bands at 7 k-points): 8 s on 4 vCPUs (AMD EPYC).", "r²SCAN+SOC single point with band energies (16 atoms, 32 k-points, with a search for the band edges over many further k-points): 9 s on 16 vCPUs (AMD EPYC).", "Together these used 7.2 vCPU-minutes."]}}